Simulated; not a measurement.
{"formula": "NaBS4O14", "space_group": "P2_1/c", "property": "band gap", "method": {"name": "HSE06, without phonons or spin–orbit coupling, but for the values that name the coupling", "program": "dft"}, "notes": ["Coordinates of k are in the reciprocal axes of the conventional cell."], "structure": {"cell": {"a": 10.998, "b": 8.654, "c": 12.754, "beta": 109.86}, "sites": [["Na", "4e", 0.1989, 0.2327, 0.0737], ["B", "4e", 0.2598, 0.727, 0.3319], ["S", "4e", 0.0813, 0.611, 0.6749], ["S", "4e", 0.1181, 0.5962, 0.9075], ["S", "4e", 0.3032, 0.0769, 0.8509], ["S", "4e", 0.4521, 0.6262, 0.2696], ["O", "4e", 0.0445, 0.1445, 0.8995], ["O", "4e", 0.0379, 0.7219, 0.9144], ["O", "4e", 0.0613, 0.5241, 0.7818], ["O", "4e", 0.1344, 0.0333, 0.4784], ["O", "4e", 0.1477, 0.7378, 0.2261], ["O", "4e", 0.1655, 0.514, 0.641], ["O", "4e", 0.2254, 0.1257, 0.7424], ["O", "4e", 0.2514, 0.6523, 0.9091], ["O", "4e", 0.2538, 0.5762, 0.3821], ["O", "4e", 0.3325, 0.179, 0.943], ["O", "4e", 0.3814, 0.5905, 0.1569], ["O", "4e", 0.3839, 0.7507, 0.3159], ["O", "4e", 0.4143, 0.1614, 0.1956], ["O", "4e", 0.4443, 0.023, 0.8475]], "relaxed_in": "r²SCAN", "starting_structure": "a calculated one from the Materials Project"}, "values": {"band_gap_eV": 7.87, "gap_type": "indirect, but nearly direct", "valence_top_at": "zone-boundary point k = (0.5, 0, 0)", "conduction_bottom_at": "Γ", "least_direct_gap_eV": 7.88, "least_direct_gap_at": "Γ", "band_gap_with_spin_orbit_eV": 7.87}, "ground_state": {"method": "r²SCAN", "program": "dft", "energy_above_hull_meV_per_atom": 0, "band_gap_eV": 6.6, "magnetic_order": "none"}, "notes_on_the_results": {"notes": ["Spin–orbit coupling doesn't change the gap in r²SCAN on this structure, and so is taken not to change HSE06's."], "on_the_method": {"known_error": "In our tests on 19 crystals other than halides to which it gave over 6 eV, HSE06 missed the measured gap, mostly an edge of absorption, by 0.65 eV on average, and was usually too narrow."}}, "run_times": {"this_property": ["HSE06 single point with band energies (80 atoms, 6 k-points, bands at 6 k-points): 91 s on 32 vCPUs (Intel Xeon).", "r²SCAN+SOC single point with band energies (80 atoms, 12 k-points, with a search for the band edges over many further k-points): 3.6 min on 16 vCPUs (Intel Xeon).", "Together these used 1.8 vCPU-hours.", "Of these, the runs added for a study of the band edges with spin–orbit coupling (methods run: r²SCAN+SOC) used 57 vCPU-minutes.", "A calculation may also rest on runs that weren't added for it."]}}